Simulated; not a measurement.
{"formula": "ZrMo2O8", "space_group": "Pmn2_1", "property": "electric field gradients and quadrupole couplings", "method": {"name": "r²SCAN", "program": "dft", "known_error": "In our tests on 74 crystals, 83 quadrupole couplings of various elements lay typically 10% from the measured ones, and within 25% four times in five, though small ones can be far off."}, "notes": ["The gradients are for atoms at rest. Vzz is the tensor's principal value of largest size. A coupling is the size of eQVzz/h, for the isotope's tabulated quadrupole moment Q (Stone, IAEA, INDC(NDS)-0833, 2021). A site's number counts its element's sites in the structure's order.", "The remaining notes are on the crystal's structure and ground state.", "A real form can lie above another if it is made at high pressure or temperature. DFT can also misrank two forms, as r²SCAN puts rutile above anatase, and hcp Co above bcc.", "In a wide-gap oxide of Ti, V, Nb, Ta, Mo or W, the gap in r²SCAN is typically 0 to 15% below the measured edge of absorption, by our tests."], "caution": "The crystal's structure or ground state is in some doubt; see the notes after the results.", "values": {"sites": {"Zr": {"Vzz_1e21_V_per_m2": 1.09, "asymmetry": 0.12, "isotope": "91Zr", "quadrupole_coupling_size_MHz": 4.63, "highest_NQR_line_MHz": 1.38}, "Mo1": {"Vzz_1e21_V_per_m2": 2.37, "asymmetry": 0.21, "isotope": "95Mo", "quadrupole_coupling_size_MHz": 1.26, "highest_NQR_line_MHz": 0.375}, "Mo2": {"Vzz_1e21_V_per_m2": 6.69, "asymmetry": 0.41, "isotope": "95Mo", "quadrupole_coupling_size_MHz": 3.56, "highest_NQR_line_MHz": 1.04}, "O1": {"Vzz_1e21_V_per_m2": 3.35, "asymmetry": 0.61, "Vzz_axis": "towards a neighbouring Mo", "isotope": "17O", "quadrupole_coupling_size_MHz": 2.07, "highest_NQR_line_MHz": 0.586}, "O2": {"Vzz_1e21_V_per_m2": 1.59, "asymmetry": 0.2, "Vzz_axis": "towards a neighbouring Mo", "isotope": "17O", "quadrupole_coupling_size_MHz": 0.986, "highest_NQR_line_MHz": 0.294}, "O3": {"Vzz_1e21_V_per_m2": 3.63, "asymmetry": 0.7, "Vzz_axis": "towards a neighbouring Mo", "isotope": "17O", "quadrupole_coupling_size_MHz": 2.25, "highest_NQR_line_MHz": 0.624}, "O4": {"Vzz_1e21_V_per_m2": -1.34, "asymmetry": 0.25, "Vzz_axis": "towards a neighbouring Mo", "isotope": "17O", "quadrupole_coupling_size_MHz": 0.829, "highest_NQR_line_MHz": 0.246}, "O5": {"Vzz_1e21_V_per_m2": 3.39, "asymmetry": 0.53, "Vzz_axis": "towards a neighbouring Mo", "isotope": "17O", "quadrupole_coupling_size_MHz": 2.1, "highest_NQR_line_MHz": 0.6}, "O6": {"Vzz_1e21_V_per_m2": 3.46, "asymmetry": 0.71, "Vzz_axis": "towards a neighbouring Mo", "isotope": "17O", "quadrupole_coupling_size_MHz": 2.14, "highest_NQR_line_MHz": 0.595}}}, "structure": {"cell": {"a": 5.908, "b": 7.34, "c": 9.195}, "sites": [["Zr", "2a", 0, 0.2389, 0], ["Mo", "2a", 0, 0.0781, 0.4012], ["Mo", "2a", 0, 0.5459, 0.6759], ["O", "2a", 0, 0.127, 0.2119], ["O", "2a", 0, 0.2757, 0.4992], ["O", "2a", 0, 0.3495, 0.7952], ["O", "2a", 0, 0.724, 0.7926], ["O", "4b", 0.2433, 0.9454, 0.447], ["O", "4b", 0.2455, 0.4197, 0.0725]], "relaxed_in": "r²SCAN", "starting_structure": "a calculated one from the Materials Project"}, "ground_state": {"method": "r²SCAN", "program": "dft", "energy_above_hull_meV_per_atom": 8, "magnetic_order": "none"}, "notes_on_the_results": {"notes": ["By Löwdin's projections, O3's p orbital along the axis of Vzz holds 1.54 electrons, and the two across it 1.67 each on average; O5's p orbital along the axis of Vzz holds 1.54 electrons, and the two across it 1.67 each on average; O6's p orbital along the axis of Vzz holds 1.54 electrons, and the two across it 1.66 each on average. These counts move charge from anions to cations, so they compare only between sites with like neighbours, and to about 0.03 electron. So small an imbalance says little about the gradient.", "The remaining notes are on the crystal's structure and ground state.", "The crystal lies 8 meV per atom above another structure of this formula, a measured one (COD 1540280) in space group C2/c."]}, "run_times": {"this_property": ["r²SCAN single point with electric field gradients (22 atoms, 96 k-points): 19 s on 4 vCPUs (AMD EPYC).", "r²SCAN single point (22 atoms, 96 k-points): 26 s on 4 vCPUs (AMD EPYC).", "Together these used 3.0 vCPU-minutes."]}}